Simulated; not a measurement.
{"formula": "KAuF6", "space_group": "R-3m", "property": "Seebeck coefficient against doping and temperature", "of": {"carriers": "holes"}, "method": {"name": "Boltzmann equation at a constant relaxation time, on HSE06's bands with spin–orbit coupling, as our own script fitted them to its levels and r²SCAN's", "program": "The DFT code and BoltzTraP2 26.3.1", "known_error": "In our only tests with gaps over 1 eV in r²SCAN, on three oxides and TiCoSb, whose gaps reach 2.2 eV, it fell short of all 14 measured coefficients, typically by a third."}, "notes": ["BoltzTraP2 interpolated the bands from 149 k-points that symmetry leaves distinct, and misses further points near the edges by about 1 meV.", "Each mass is that of one parabolic band with as many holes and the same conductivity or Seebeck coefficient.", "The values without an axis are for grains of all orientations side by side.", "While one sign of carrier conducts, the coefficient depends on how the relaxation time changes with energy, and not on its length. The second set of values has scattering in proportion to the density of states, which in doped crystals missed measurements by more, nearly always falling short, and sometimes had the wrong sign.", "Doping only moves the Fermi level in the static crystal's bands, which is crude at 10²¹ per cm³. Phonon drag and polarons are left out, and whether the crystal can be so doped or so heated isn't calculated.", "The remaining notes are on the crystal's structure and ground state.", "A real form can lie above another if it is made at high pressure or temperature. DFT can also misrank two forms, as r²SCAN puts rutile above anatase, and hcp Co above bcc.", "In our tests on compounds of Rh, Ir, Pd, Pt or Au with oxygen or a halogen, the gap in r²SCAN was typically 30 to 50% narrower than HSE06's, which may itself be too wide."], "caution": "Some of these results are doubtful; see the notes after them.", "structure": {"cell": {"a": 7.596, "c": 7.254}, "sites": [["K", "3a", 0, 0, 0], ["Au", "3b", 0, 0, 0.5], ["F", "18h", 0.1157, 0.8843, 0.659]], "relaxed_in": "r²SCAN", "starting_structure": "a measured one from the Crystallography Open Database"}, "values": {"net_doping_per_cm3": [1e+18, 1e+19, 1e+20, 1e+21], "seebeck_coefficient_microvolt_per_K": {"300 K": [826, 628, 429, 228], "600 K": [840, 642, 443, 240], "900 K": [845, 647, 448, 246]}, "seebeck_coefficient_with_scattering_by_density_of_states_microvolt_per_K": {"300 K": [829, 631, 432, 235], "600 K": [860, 662, 463, 263], "900 K": [866, 668, 470, 268]}, "seebeck_coefficient_by_axis_microvolt_per_K": {"a": {"300 K": [825, 626, 427, 226], "600 K": [839, 640, 442, 239], "900 K": [844, 645, 446, 244]}, "c": {"300 K": [832, 634, 435, 234], "600 K": [845, 647, 448, 246], "900 K": [851, 653, 454, 252]}}, "conductivity_over_relaxation_time_1e18_per_ohm_m_s": {"300 K": [0.0015, 0.015, 0.15, 1.4], "600 K": [0.00091, 0.0091, 0.091, 0.87], "900 K": [0.00065, 0.0065, 0.065, 0.62]}, "conductivity_over_relaxation_time_by_axis_1e18_per_ohm_m_s": {"a": {"300 K": [0.0018, 0.018, 0.18, 1.7], "600 K": [0.0011, 0.011, 0.11, 1.0], "900 K": [0.00078, 0.0078, 0.078, 0.74]}, "c": {"300 K": [0.00084, 0.0084, 0.084, 0.8], "600 K": [0.00054, 0.0054, 0.053, 0.51], "900 K": [0.00039, 0.0039, 0.039, 0.38]}}, "fermi_level_below_the_valence_band_top_eV": {"300 K": [-0.21, -0.15, -0.09, -0.03], "600 K": [-0.45, -0.33, -0.21, -0.09], "900 K": [-0.7, -0.52, -0.34, -0.16]}, "conductivity_mass_in_electron_masses": {"300 K": [19, 19, 19, 20], "600 K": [31, 31, 31, 33], "900 K": [43, 43, 43, 45]}, "seebeck_mass_in_electron_masses": {"300 K": [13, 13, 13, 12], "600 K": [7.3, 7.3, 7.3, 6.8], "900 K": [5.1, 5.1, 5.0, 4.7]}, "highest_power_factor_over_relaxation_time_1e10_W_per_m_K2_s": {"300 K": 7.3, "600 K": 5.0, "900 K": 3.7}, "doping_at_that_power_factor_per_cm3": {"300 K": 1e+21, "600 K": 1e+21, "900 K": 1e+21}, "seebeck_coefficient_at_that_power_factor_microvolt_per_K": {"300 K": 228, "600 K": 240, "900 K": 246}, "gap_of_these_bands_eV": 4.34}, "ground_state": {"method": "r²SCAN", "program": "dft", "energy_above_hull_meV_per_atom": 6, "magnetic_order": "none"}, "notes_on_the_results": {"notes": ["The holes are so heavy that they may hop rather than move in bands, which the calculation assumes.", "The bands are r²SCAN's, corrected by a fit to HSE06's own levels at 50 k-points. Near the edges the fit misses a point that is left out of it by about 1 meV, on average.", "The bands have a gap of 4.34 eV, against a gap of 2.69 eV in r²SCAN with spin–orbit coupling.", "Within 0.3 eV of their top, the valence bands have maxima at the zone-boundary point k = (0.5, 0.5, 0) (one valley). Here k is in the reciprocal axes of the conventional cell. Valleys with a barrier of under 15 meV between them count as one.", "The highest power factor is sought among the dopings of 10¹⁷ to 10²¹ per cm³ that give the coefficient the carriers' own sign, and leave the Fermi level within 0.5 eV of the gap. At 300, 600 and 900 K it is still rising at one of those limits.", "The remaining notes are on the crystal's structure and ground state.", "The crystal lies 6 meV per atom above another structure of this formula, one from our own calculations in space group R-3."]}, "run_times": {"this_property": ["r²SCAN+SOC single point with band energies, 2 runs (8 atoms, 100 k-points): 7 s (bands at 40 k-points) and 14 s (bands at 125 k-points) on 16 vCPUs (AMD EPYC).", "r²SCAN+SOC single point with band energies, 2 runs (8 atoms, 100 k-points): 12 s (bands at 12 k-points) and 32 s (bands at 16 k-points) on 4 vCPUs (Intel Xeon).", "Gaussian-process model of a hybrid's correction to the bands, 3 runs: 1 to 2 s each on 4 vCPUs (AMD EPYC), summing to 4 s.", "HSE06+SOC single point with band energies, 2 runs (8 atoms, 54 k-points, light settings): 51 s (bands at 17 k-points) and 56 s (bands at 21 k-points) on 16 vCPUs (AMD EPYC).", "BoltzTraP2, band interpolation and Boltzmann transport (8 atoms, 8 bands, 149 irreducible k-points): 5 s on 4 vCPUs (AMD EPYC).", "BoltzTraP2, band interpolation and search for valleys (8 atoms, 8 bands, 149 irreducible k-points): 2 s on 4 vCPUs (AMD EPYC).", "Together these used 38 vCPU-minutes."]}}